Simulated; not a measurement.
{"formula": "HfZr5C5", "space_group": "C2/m", "property": "orbital make-up of the electronic states", "method": {"name": "r²SCAN, with Löwdin's projections of the states", "program": "our DFT code", "known_error": "In our tests on 61 crystals, our DFT code and VASP agreed within 0.05 eV on a centre and 1 point on a share nine times in ten, but another choice of orbitals often changes a share by 10 to 60% of itself, and typically moves a centre by 0.1 eV, or by 0.3 for an early metal's d and 0.7 for a metal's p."}, "notes": ["Our DFT code projects the states on free atoms' orbitals, made orthogonal by Löwdin's method, and our own script averages over energy, so counts and shares are approximate.", "A shell's centre is the mean energy of the middle 80% of its filled states, over all its element's atoms, and its marks are the means around their 10% and 90% points. Its count includes its share of the bonds, so a formally empty shell has one too.", "Energies are from the Fermi level, and states are counted down to −17 eV. A shell may have gaps between its marks, so its centre is a mean and needn't be a level. Weight in a distant band can pull a mark far out, and the centre too.", "Densities of states are of both spins, and are converged to about 5%, except beside narrow peaks and in dips. Those at the Fermi level are averaged over about 0.1 eV, so beside a steep edge they take in its tail.", "The rest of the states lies in shells that aren't named, such as most elements' outer s, or in no orbital, as between the atoms. Most metals' empty p shells aren't projected on, so their neighbours' counts and shares take in part of that weight.", "These states are calculated without spin–orbit coupling, which would split Hf 5d."], "structure": {"cell": {"a": 10.494, "b": 4.697, "c": 6.662, "beta": 108.48}, "sites": [["Hf", "2a", 0, 0, 0], ["Zr", "2c", 0, 0, 0.5], ["Zr", "4i", 0.3252, 0, 0.6718], ["Zr", "4i", 0.3302, 0, 0.1552], ["C", "2b", 0, 0.5, 0], ["C", "4i", 0.166, 0, 0.3344], ["C", "4i", 0.1669, 0, 0.8331]], "relaxed_in": "r²SCAN", "starting_structure": "a calculated one from the Alexandria database"}, "values": {"filled_shells": {"Hf 5d": {"electrons_per_atom": 2.8, "centre_eV": null, "lower_mark_eV": null, "upper_mark_eV": -1.4}, "Zr 4d": {"electrons_per_atom": 2.8, "centre_eV": null, "lower_mark_eV": null, "upper_mark_eV": -0.7}, "C 2p": {"electrons_per_atom": 3.3, "centre_eV": -2.86, "lower_mark_eV": -4.4, "upper_mark_eV": -1.5}}, "states_at_the_fermi_level_per_eV_per_atom": 0.32, "mean_states_per_eV_per_atom_in_ranges_from_the_fermi_level": {"−1.5 to 0 eV": 0.31, "−0.3 to 0 eV": 0.33, "0 to 0.3 eV": 0.27, "0 to 1.5 eV": 0.32}, "shares_at_the_fermi_level_percent": {"Zr 4d": 69, "C 2p": 23, "Hf 5d": 4, "the rest": 4}, "states_at_the_fermi_level_per_eV_per_atom_of_its_element": {"Hf 5d": 0.15, "Zr 4d": 0.49, "C 2p": 0.16}}, "ground_state": {"method": "r²SCAN", "program": "our DFT code", "energy_above_hull_meV_per_atom": 51, "magnetic_order": "none"}, "notes_on_the_results": {"notes": ["Part of Hf 5d lies far down, among the s bands, which pull its lower mark down to −9.9 eV, and can pull its centre too, which comes out at −3.53 eV, so neither is given as a value.", "Part of Zr 4d lies far down, among the s bands, which pull its lower mark down to −8.4 eV, and can pull its centre too, which comes out at −2.91 eV, so neither is given as a value.", "Within 1.5 eV of the Fermi level the density of states, per eV and atom and averaged over about 0.1 eV, is highest (0.42) at −1.05 eV. Within 1.5 eV of the Fermi level it is lowest (0.23) at −0.45 eV."]}, "run_times": {"this_property": ["Our DFT code, r²SCAN single point with density of states (11 atoms, 486 k-points, 2,816-point k-mesh for the density of states): 27 s on 16 vCPUs (AMD EPYC)."]}}